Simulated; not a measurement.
{"formula": "Ag2SnGeS4", "space_group": "Pmn2_1", "property": "point defect", "of": {"defect": "Al on Ge's site"}, "method": {"name": "r²SCAN supercell at one k-point, searched from several starting structures in PBEsol, corrected for its size, and set against HSE06's band edges", "program": "VASP 6.6.1, with our DFT code for the band edges and the permittivity, and pydefect 0.10.1 for the correction", "known_error": "Twenty-four acceptors' levels were 0.26 eV from measured ones on average, and mostly too deep; formation energies were 0.5 eV off for Schottky and Frenkel pairs, nearly all in halides, and a like calculation of neutral oxygen vacancies was 0.8 eV off."}, "notes": ["Charges from +3 to −1 were calculated, in a supercell of 64 atoms whose images lie 12.5 Å apart. There, at one mean-value k-point, away from Γ, VASP relaxed 15 defect structures with PBEsol, and then, with r²SCAN, the best at each charge that the defect held. A relaxation stops, often at its first step in the second functional, once it is predicted to gain under 4 meV more in the first or 8 meV in the second, and that gain is counted. One that runs out of steps may have up to 50 meV left. The size correction (after Kumagai and Oba) uses a static permittivity of 10 to 25 by axis.", "The band edges are HSE06's, by our DFT code, 2.2 eV apart. Aligned by the mean electrostatic potential, HSE06's valence-band top lies 0.27 eV below r²SCAN's, and its conduction-band bottom 0.15 eV above r²SCAN's, whose gap is 1.77 eV with the supercell's settings. These values leave out spin–orbit coupling, which narrows the ground state's gap by 0.02 eV. Unless it is said below, a deep level stays put while those edges move, so its depth changes by that edge's shift.", "Only the nearest neighbours are listed, so longer bonds may be left out.", "The remaining notes are on the crystal's structure and ground state.", "r²SCAN puts Cu's and Ag's filled d levels too high, so such a compound's gap is typically 0.6 to 1.1 eV too narrow, and can close."], "caution": "Some of these results are doubtful; see the notes after them.", "values": {"stable_charges": null, "transition_levels": null, "formation_energy_with_fermi_level_at_valence_band_top_eV": null, "formation_energy_with_fermi_level_in_mid_gap_eV": null}, "structure": {"cell": {"a": 9.177, "b": 6.549, "c": 6.229}, "sites": [["Ag", "4b", 0.2464, 0.2007, 0], ["Sn", "2a", 0, 0.7357, 0.0324], ["Ge", "2a", 0, 0.3385, 0.4964], ["S", "2a", 0, 0.347, 0.1324], ["S", "2a", 0, 0.663, 0.6123], ["S", "4b", 0.2037, 0.1863, 0.5945]], "relaxed_in": "r²SCAN", "starting_structure": "a calculated one from the Alexandria database"}, "ground_state": {"method": "r²SCAN", "program": "our DFT code", "energy_above_hull_meV_per_atom": 11, "magnetic_order": "none"}, "notes_on_the_results": {"notes": ["The defect's levels aren't settled, since at a charge of +3 the whole cell rearranged. Started from the same rearrangement, the perfect supercell gains nothing that matters in PBEsol, so the rearrangement is the defect's own, and reaches too far for this cell.", "The study goes on without counting those runs of the defect, so none of the numbers below is settled. As the Fermi level rises through the gap, the defect's charge goes from 0 to −1. (0/−1) is shallow: no deeper state of its hole was found, and a hydrogen-like model with a calculated band mass of 0.5 free-electron masses binds it by roughly 0.034 eV.", "At a charge of −1, it has 4 S at 2.23 to 2.27 Å, where Ge had 4 S at 2.21 to 2.27 Å.", "Formation energy, not settled: 0.21 eV with the Fermi level in mid-gap (1.27 eV at the valence-band top and −0.88 eV at the conduction-band bottom), under the conditions of growth that favour the defect most, with chemical potentials, counted from the elements at 0 K, of −2.63 eV for Al and −0.27 eV for Ge, in equilibrium with solid SnS from the Materials Project, solid Ag₂GeS₃ from our own calculations, solid Sn₂S₃ from the Materials Project, solid AgAlS₂ from the Materials Project and solid Ag₈GeS₆ from the Materials Project. Where the energy is below zero, the defect would form until it had moved the Fermi level. These energies put the crystal 11 meV per atom above its competing phases of other formulas, which is within the functional's error, so it is taken as level with them, which narrows the chemical potentials' range or fixes them.", "At a charge of +3 at least one starting structure didn't settle, or rearranged the whole cell, and is left out."]}, "run_times": {"this_property": ["Our DFT code, r²SCAN single point (16 atoms, 24 k-points): 12 s on 4 vCPUs (AMD EPYC).", "Our DFT code, HSE06 single point with band energies (16 atoms, 24 k-points, bands at 9 k-points): 3.4 min on 16 vCPUs (AMD EPYC).", "Our DFT code, r²SCAN single point with band energies (16 atoms, 64 k-points, bands at 4 k-points): 21 s on 4 vCPUs (Intel Xeon).", "Our DFT code, r²SCAN DFPT Γ-point phonons, permittivity and Born charges with their ground state (16 atoms, 36 k-points, 567-point k-mesh for the density and further k-points of its own for the field's response): 5.6 min on 16 vCPUs (AMD EPYC).", "pydefect, finite-size charge corrections, 17 runs: 2 s each on 4 vCPUs (AMD EPYC), summing to 34 s.", "Its runs, timed or not, include those on the perfect crystal, and any on an element, but not those behind its hull of competing phases."]}}